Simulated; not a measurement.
{"formula": "CdSe", "space_group": "P6_3mc", "property": "electric field gradients and quadrupole couplings", "method": {"name": "r²SCAN+rVV10", "program": "dft", "known_error": "In our tests on 74 crystals, 83 quadrupole couplings of various elements lay typically 10% from the measured ones, and within 25% four times in five, though small ones can be far off."}, "notes": ["The gradients are for atoms at rest. Vzz is the tensor's principal value of largest size."], "caution": "The crystal's structure or ground state is in some doubt; see the notes after the results.", "structure": {"cell": {"a": 4.317, "c": 7.041}, "sites": [["Cd", "2b", "1/3", "2/3", 0], ["Se", "2b", "1/3", "2/3", 0.3759]], "relaxed_in": "r²SCAN+rVV10", "starting_structure": "a measured one from the Crystallography Open Database"}, "values": {"sites": {"Cd": {"Vzz_1e21_V_per_m2": 0.23, "asymmetry": 0.0, "Vzz_axis": "along c (towards a neighbouring Se)"}, "Se": {"Vzz_1e21_V_per_m2": 0.169, "asymmetry": 0.0}}}, "ground_state": {"method": "r²SCAN+rVV10", "program": "dft", "energy_above_hull_meV_per_atom": 0, "magnetic_order": "none"}, "notes_on_the_results": {"notes": ["The remaining notes are on the crystal's structure and ground state.", "At its size, the gap in r²SCAN+rVV10 is typically 20 to 40% too narrow, by our tests, and can be under half the real one."]}, "run_times": {"this_property": ["r²SCAN+rVV10 single point with electric field gradients (4 atoms, 486 k-points): 5 s on 4 vCPUs (AMD EPYC)."]}}